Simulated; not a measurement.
{"formula": "CH8N4O4S", "space_group": "P-1", "property": "band gap", "method": {"name": "HSE06, without phonons or spin–orbit coupling, but for the values that name the coupling", "program": "dft", "known_error": "In our tests on crystals of molecules or rare-gas atoms, HSE06's gap was 2 to 4.6 eV narrower than our G₀W₀'s and 3.8 narrower than one measured band gap, though 0.3 above one edge of absorption."}, "notes": ["HSE06's band edges were sought on its k-mesh, at points where the ground state's bands lie at or near their edges, and where its own levels pointed to a narrower gap. So a place that symmetry doesn't fix is usually taken from those bands, and is only rough.", "Coordinates of k are in the reciprocal axes of the conventional cell."], "structure": {"cell": {"a": 5.87, "b": 7.38, "c": 7.606, "alpha": 106.92, "beta": 103.09, "gamma": 94.4}, "sites": [["C", "2i", 0.1722, 0.41, 0.2511], ["H", "2i", 0.0868, 0.7511, 0.689], ["H", "2i", 0.0997, 0.6454, 0.1681], ["H", "2i", 0.1425, 0.5283, 0.7131], ["H", "2i", 0.1655, 0.0355, 0.2389], ["H", "2i", 0.2751, 0.1904, 0.4689], ["H", "2i", 0.3883, 0.5963, 0.1902], ["H", "2i", 0.4238, 0.2665, 0.1572], ["H", "2i", 0.4641, 0.0849, 0.3457], ["O", "2i", 0.0585, 0.1485, 0.8692], ["O", "2i", 0.2638, 0.2988, 0.6918], ["O", "2i", 0.2569, 0.9603, 0.6473], ["O", "2i", 0.4881, 0.1962, 0.9434], ["N", "2i", 0.0304, 0.6268, 0.7101], ["N", "2i", 0.2205, 0.5581, 0.194], ["N", "2i", 0.3048, 0.1417, 0.3328], ["N", "2i", 0.35, 0.3028, 0.2727], ["S", "2i", 0.2669, 0.1503, 0.7904]], "relaxed_in": "r²SCAN+rVV10", "starting_structure": "a calculated one from the Materials Project"}, "values": {"band_gap_eV": 7.01, "gap_type": "indirect", "valence_top_at": "near k = (0.47, 0.28, −0.27)", "conduction_bottom_at": "near k = (0.16, 0.07, 0.2)", "least_direct_gap_eV": 7.07, "least_direct_gap_at": "near k = (0.32, 0.29, 0.01)", "band_gap_with_spin_orbit_eV": 7.01}, "ground_state": {"method": "r²SCAN+rVV10", "program": "dft", "energy_above_hull_meV_per_atom": 97, "band_gap_eV": 5.82, "magnetic_order": "none"}, "notes_on_the_results": {"notes": ["Spin–orbit coupling doesn't change the gap in r²SCAN on this structure, and so is taken not to change HSE06's."]}, "run_times": {"this_property": ["HSE06 single point with band energies (36 atoms, 24 k-points, bands at 8 k-points): 18 s on 16 vCPUs (Intel Xeon).", "r²SCAN single point, 2 runs (36 atoms): 8 s (36 k-points) and 17 s (140 k-points) on 16 vCPUs.", "r²SCAN single point with band energies, 2 runs (36 atoms, 36 k-points): 13 s (bands at 141 k-points) and 20 s (bands at 60 k-points) on 16 vCPUs (Intel Xeon).", "r²SCAN+SOC single point with band energies (36 atoms, 36 k-points, with a search for the band edges over many further k-points): 26 s on 16 vCPUs (Intel Xeon).", "Together these used 27 vCPU-minutes.", "Of these, the runs added for a study of the band edges with spin–orbit coupling (methods run: r²SCAN, r²SCAN+SOC) used 22 vCPU-minutes.", "A calculation may also rest on runs that weren't added for it."]}}